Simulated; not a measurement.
{"series": "Ions by the loss of X from Ti(OMe2)X4, in the gas", "what_changes": "the ligand X", "about": "These values are gathered from the members' own records, and the series may have further members that aren't given here. A pair of members is compared in the methods that have both. The methods disagree on it if two put it in opposite orders, each by more than any stated margin, and it's otherwise too close to tell if one is within that margin. Signs are counted likewise. A percentage is null where the mean size is within the margin. Agreement between methods doesn't show that they're right.", "quantities": [{"quantity": "the threshold at 0 K of dissociative attachment, with the electron on what is lost, in eV", "methods_and_checks": ["A threshold is the least energy that an electron has to bring for the parts at rest, with no barrier or resonance calculated, and a negative one means that the step gives out energy. Single points in PySCF, in a triple-zeta basis with diffuse functions (quadruple zeta for CCSD(T)), on ωB97X-D3(BJ) structures, with a shared spin–orbit shift and, unless the value is vertical, zero-point energy. A member may never have been made. Each ion has the lowest form that any start reached. Other isomers weren't searched for, and may lie lower. Thresholds of attachment aren't checked against measurements."], "members": [{"member": "e⁻ + TiF4(OMe2) → TiF3(OMe2) + F⁻ (X = F)", "ωB97M-V": 1.96, "PBE0-D3(BJ)": 2.1, "r²SCAN-D4": 2.64, "B2GP-PLYP-D3(BJ)": 2.06}, {"member": "e⁻ + TiCl4(OMe2) → TiCl3(OMe2) + Cl⁻ (X = Cl)", "ωB97M-V": -0.75, "PBE0-D3(BJ)": -0.48, "r²SCAN-D4": -0.08, "B2GP-PLYP-D3(BJ)": -0.27}, {"member": "e⁻ + Ti(OMe)4(OMe2) → Ti(OMe)3(OMe2) + OCH3⁻ (X = OMe, methoxo)", "ωB97M-V": 2.29, "PBE0-D3(BJ)": 2.36, "r²SCAN-D4": 2.73, "B2GP-PLYP-D3(BJ)": 2.59}], "agreement": {"margin": 0.05, "all methods": {"on_each_member's_sign": {"agree": 3, "disagree": 0}, "on_each_pair's_order": {"agree": 3, "disagree": 0}}, "PBE0-D3(BJ) against ωB97M-V": {"on_each_member's_sign": {"agree": 3, "disagree": 0}, "on_each_pair's_order": {"agree": 3, "disagree": 0}, "mean_difference": 0.16, "mean_absolute_difference_as_percent_of_the_mean_size": 9.6, "mean_absolute_difference_in_changes_between_members_as_percent_of_their_mean_size": 6.6}, "r²SCAN-D4 against ωB97M-V": {"on_each_member's_sign": {"agree": 3, "disagree": 0}, "on_each_pair's_order": {"agree": 3, "disagree": 0}, "mean_difference": 0.597, "mean_absolute_difference_as_percent_of_the_mean_size": 35.8, "mean_absolute_difference_in_changes_between_members_as_percent_of_their_mean_size": 7.9}, "B2GP-PLYP-D3(BJ) against ωB97M-V": {"on_each_member's_sign": {"agree": 3, "disagree": 0}, "on_each_pair's_order": {"agree": 3, "disagree": 0}, "mean_difference": 0.293, "mean_absolute_difference_as_percent_of_the_mean_size": 17.6, "mean_absolute_difference_in_changes_between_members_as_percent_of_their_mean_size": 12.5}}}, {"quantity": "the threshold at 0 K of dissociative ionisation, in eV", "methods_and_checks": ["A threshold is the least energy that an electron has to bring for the parts at rest, with no barrier or resonance calculated, and a negative one means that the step gives out energy. Single points in PySCF, in a triple-zeta basis with diffuse functions (quadruple zeta for CCSD(T)), on ωB97X-D3(BJ) structures, with a shared spin–orbit shift and, unless the value is vertical, zero-point energy. A member may never have been made. Each ion has the lowest form that any start reached. Other isomers weren't searched for, and may lie lower. The check that follows covers only the members that are marked as within it. On 16 measured thresholds of dissociative ionisation (of halomethanes, three hydrides and three carbonyls), ωB97M-V is off by a mean of 0.25 eV (2.1%), which passes the limit of 3% that was set beforehand, as do its trends."], "members": [{"member": "e⁻ + TiF4(OMe2) → TiF3(OMe2)⁺ + F + 2 e⁻ (X = F)", "ωB97M-V": 12.39, "PBE0-D3(BJ)": 12.24, "r²SCAN-D4": 12.42, "B2GP-PLYP-D3(BJ)": 12.32}, {"member": "e⁻ + TiCl4(OMe2) → TiCl3(OMe2)⁺ + Cl + 2 e⁻ (X = Cl)", "ωB97M-V": 10.28, "PBE0-D3(BJ)": 10.25, "r²SCAN-D4": 10.32, "B2GP-PLYP-D3(BJ)": 10.23}, {"member": "e⁻ + Ti(OMe)4(OMe2) → Ti(OMe)3(OMe2)⁺ + OCH3 + 2 e⁻ (X = OMe, methoxo)", "ωB97M-V": 8.83, "PBE0-D3(BJ)": 8.64, "r²SCAN-D4": 8.71, "B2GP-PLYP-D3(BJ)": 8.75}], "agreement": {"margin": 0.05, "all methods": {"on_each_member's_sign": {"agree": 3, "disagree": 0}, "on_each_pair's_order": {"agree": 3, "disagree": 0}}, "PBE0-D3(BJ) against ωB97M-V": {"on_each_member's_sign": {"agree": 3, "disagree": 0}, "on_each_pair's_order": {"agree": 3, "disagree": 0}, "mean_difference": -0.123, "mean_absolute_difference_as_percent_of_the_mean_size": 1.2, "mean_absolute_difference_in_changes_between_members_as_percent_of_their_mean_size": 4.5}, "r²SCAN-D4 against ωB97M-V": {"on_each_member's_sign": {"agree": 3, "disagree": 0}, "on_each_pair's_order": {"agree": 3, "disagree": 0}, "mean_difference": -0.0167, "mean_absolute_difference_as_percent_of_the_mean_size": 0.6, "mean_absolute_difference_in_changes_between_members_as_percent_of_their_mean_size": 4.5}, "B2GP-PLYP-D3(BJ) against ωB97M-V": {"on_each_member's_sign": {"agree": 3, "disagree": 0}, "on_each_pair's_order": {"agree": 3, "disagree": 0}, "mean_difference": -0.0667, "mean_absolute_difference_as_percent_of_the_mean_size": 0.6, "mean_absolute_difference_in_changes_between_members_as_percent_of_their_mean_size": 0.8}}}, {"quantity": "the threshold at 0 K of dissociative attachment, with the electron on what remains, in eV", "methods_and_checks": ["A threshold is the least energy that an electron has to bring for the parts at rest, with no barrier or resonance calculated, and a negative one means that the step gives out energy. Single points in PySCF, in a triple-zeta basis with diffuse functions (quadruple zeta for CCSD(T)), on ωB97X-D3(BJ) structures, with a shared spin–orbit shift and, unless the value is vertical, zero-point energy. A member may never have been made. Each ion has the lowest form that any start reached. Other isomers weren't searched for, and may lie lower. Thresholds of attachment aren't checked against measurements."], "members": [{"member": "e⁻ + TiF4(OMe2) → TiF3(OMe2)⁻ (as loosely held pieces) + F (X = F)", "note": "TiF3(OMe2)⁻ has 1 stretched or broken Ti–O bond (4.72 Å). Without the long bond, its pieces are TiF3 (Hirshfeld charge -0.92) and C2H6O (Hirshfeld charge -0.08). So this value isn't comparable with an intact ion's. The methods disagree on the spin of TiF3(OMe2)⁻: the triplet is lower in PBE0-D3(BJ) and B2GP-PLYP-D3(BJ), by up to 0.05 eV. The relaxed TiF3(OMe2)⁻ is taken as the singlet in every method.", "ωB97M-V": 4.92, "PBE0-D3(BJ)": 5.04, "r²SCAN-D4": 5.57, "B2GP-PLYP-D3(BJ)": 5.26}, {"member": "e⁻ + TiCl4(OMe2) → TiCl3(OMe2)⁻ + Cl (X = Cl)", "note": "ωB97M-V lies 0.38 eV outside the other functionals' range for this value, so the main value is unsure. In smaller compounds of transition metals where it did so, CCSD(T) usually lay towards the others.", "ωB97M-V": 1.27, "PBE0-D3(BJ)": 1.65, "r²SCAN-D4": 2.28, "B2GP-PLYP-D3(BJ)": 1.86}, {"member": "e⁻ + Ti(OMe)4(OMe2) → Ti(OMe)3(OMe2)⁻ (as loosely held pieces) + OCH3 (X = OMe, methoxo)", "note": "Ti(OMe)3(OMe2)⁻ has 1 stretched or broken Ti–O bond (4.67 Å). Without the long bond, its pieces are C3H9O3Ti (Hirshfeld charge -0.93) and C2H6O (Hirshfeld charge -0.07). So this value isn't comparable with an intact ion's. In ωB97M-V the form found of Ti(OMe)3(OMe2)⁻ lies 0.48 eV above Ti(OMe)4⁻ and CH3, which were calculated separately, so it's at best metastable, and a loose complex of those would be lower.", "ωB97M-V": 3.85, "PBE0-D3(BJ)": 3.94, "r²SCAN-D4": 4.22, "B2GP-PLYP-D3(BJ)": 4.31}], "agreement": {"margin": 0.05, "all methods": {"on_each_member's_sign": {"agree": 3, "disagree": 0}, "on_each_pair's_order": {"agree": 3, "disagree": 0}}, "PBE0-D3(BJ) against ωB97M-V": {"on_each_member's_sign": {"agree": 3, "disagree": 0}, "on_each_pair's_order": {"agree": 3, "disagree": 0}, "mean_difference": 0.197, "mean_absolute_difference_as_percent_of_the_mean_size": 5.9, "mean_absolute_difference_in_changes_between_members_as_percent_of_their_mean_size": 7.9}, "r²SCAN-D4 against ωB97M-V": {"on_each_member's_sign": {"agree": 3, "disagree": 0}, "on_each_pair's_order": {"agree": 3, "disagree": 0}, "mean_difference": 0.677, "mean_absolute_difference_as_percent_of_the_mean_size": 20.2, "mean_absolute_difference_in_changes_between_members_as_percent_of_their_mean_size": 17.5}, "B2GP-PLYP-D3(BJ) against ωB97M-V": {"on_each_member's_sign": {"agree": 3, "disagree": 0}, "on_each_pair's_order": {"agree": 3, "disagree": 0}, "mean_difference": 0.463, "mean_absolute_difference_as_percent_of_the_mean_size": 13.8, "mean_absolute_difference_in_changes_between_members_as_percent_of_their_mean_size": 6.8}}}]}